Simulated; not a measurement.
{"formula": "Rb3Li2PuF9", "space_group": "P-3m1", "property": "relaxed structure and formation energy", "method": {"name": "r²SCAN", "program": "dft", "known_error": "On compounds of Pa to Cm in our tests, with or without rVV10, it missed over 50 measured formation enthalpies by 0.07 to 0.08 eV per atom and 147 volumes by 2.2% on average."}, "notes": ["A learned potential took the relaxation's first steps, and DFT finished it. No distortion of lower symmetry was looked for, except any that an order of spins or orbitals brings, so the crystal may be unstable against one.", "The values with spin–orbit coupling rest on a further run, with no atom moved and the spins started along c. All the others leave it out. With Pa to Cm we haven't tested the coupling's effect on the formation energy against measurement, and it can differ much between functionals and between programs.", "The hull is built from a list of measured and predicted phases of these elements, in the same method. Most of those were relaxed by a learned potential and then loosely by DFT, which in a few left the potential's cell as it was.", "In our tests the cohesive energies of Th to Cm missed by up to 1 eV per atom.", "The density takes Pu's mass number as 244.", "A label such as Rb1 counts that element's sites, in the structure's order.", "The formation energy is relative to bcc Rb, bcc Li, distorted δ-Pu (not its usual form, antiferromagnetic in r²SCAN, unlike the real metal) and F₂ molecules.", "Our list of phases has no other structure of this formula, so none was compared.", "A partly filled 5f shell has several states in r²SCAN, and a calculation can end in one that is up to 0.1 eV per atom above the lowest, with another gap and another ranking of the magnetic orders.", "The moments on plutonium are the spins alone, without the orbital moment, which opposes the spin and is usually as large or larger. The real moments on plutonium, and their order, may be quite different, or they may vanish.", "Plutonium has no stable isotope, so this crystal is radioactive.", "r²SCAN can choose the wrong magnetic order, or give one to a crystal that really has none."], "caution": "Some of these results are doubtful; see the notes after them.", "structure": {"cell": {"a": 5.931, "c": 7.846}, "sites": [["Rb", "1a", 0, 0, 0], ["Rb", "2d", "1/3", "2/3", 0.2759], ["Li", "2d", "1/3", "2/3", 0.8914], ["Pu", "1b", 0, 0, 0.5], ["F", "3e", 0.5, 0, 0], ["F", "6i", 0.1654, 0.8346, 0.6682]], "relaxed_in": "r²SCAN", "before_relaxation": {"source": "a calculated one from the Alexandria database", "space_group": "P-3m1", "cell": {"a": 6.079, "c": 7.944}, "sites": [["Rb", "1a", 0, 0, 0], ["Rb", "2d", "1/3", "2/3", 0.2804], ["Li", "2d", "1/3", "2/3", 0.8948], ["Pu", "1b", 0, 0, 0.5], ["F", "3e", 0.5, 0, 0], ["F", "6i", 0.1643, 0.8357, 0.6612]]}}, "values": {"formation_energy_eV_per_atom": -3.305, "energy_above_hull_meV_per_atom": 69, "cohesive_energy_eV_per_atom": 4.41, "band_gap_eV": 1.43, "gap_is_direct": false, "least_direct_gap_eV": 1.46, "density_g_per_cm3": 4.76, "volume_Å3_per_atom": 15.94, "magnetic_order": "ferromagnetic", "kind_of_order_is_decided_in_this_method": false, "net_moment_μB_per_formula_unit": 4.0, "formation_energy_with_spin_orbit_eV_per_atom": -3.317, "band_gap_with_spin_orbit_eV": 1.49, "dimensions_of_bonding": 3, "is_polar": false, "nearest_neighbours_Å": {"Li–F": 1.91, "Pu–F": 2.15, "Rb–F": 2.76}, "neighbours": {"Rb1": "12 F (6 at 2.97 and 6 at 3.11 Å) [RbF₁₂ cuboctahedron]", "Rb2": "12 F (3 at 2.76, 6 at 3.00 and 3 at 3.53 Å) and 1 Li at 3.02 Å [RbF₁₂ cuboctahedron]", "Li": "6 F (3 at 1.91 and 3 at 2.46 Å) [LiF₆ octahedron, uneven bonds, angles 75 to 102°]", "Pu": "6 F at 2.15 Å [PuF₆ octahedron, angles 86 to 94°]", "F1": "2 Li at 1.91 Å (180° apart) and 4 Rb (2 at 2.76 and 2 at 2.97 Å)", "F2": "1 Pu at 2.15 Å, 1 Li at 2.46 Å and 4 Rb (2 at 3.00, 1 at 3.11 and 1 at 3.53 Å)"}, "shortest_distances_of_other_pairs_Å": {"Li–Li": 3.82, "Rb–Pu": 3.85}, "lowest_mixture_of_other_formulas": [{"formula": "Rb3PuF7", "space_group": "Cm", "share_of_atoms": 0.733, "formation_energy_eV_per_atom": -3.447, "structure_is_from": "Alexandria"}, {"formula": "LiF", "space_group": "Fm-3m", "share_of_atoms": 0.267, "formation_energy_eV_per_atom": -3.171, "structure_is_from": "the Materials Project"}], "energy_above_that_mixture_meV_per_atom": 69}, "notes_on_the_results": {"notes": ["The lowest orders that were compared lie within 1 meV per magnetic atom of each other, so in this method the crystal would order only below about 10 K, if at all, unless other pairs of spins couple more strongly.", "Through its 6 F, Li shares corners with 3 Li (Li–F–Li 180°) and 3 Pu. Through its 6 F, Pu shares corners with 6 Li. That count leaves out Rb.", "The magnetic order is undecided, since the lowest states are too close to rank with confidence.", "The band gap is indirect, from H to A. Both edges of the gap belong to the majority spin. The least direct gap within one spin lies at H. r²SCAN puts the filled 5f levels of plutonium too high and the empty ones too low, so the real gap may be much wider than r²SCAN's, as it was by 1.5 to 2 eV in our tests of three dioxides."]}, "run_times": {"relaxation_and_ground_state": ["The learned potential PET-OMat, first guess at the structure, which DFT may not use (15 atoms): 10 s on 4 vCPUs (AMD EPYC).", "r²SCAN single point, 4 runs (spin-polarised): from 40 s (15 atoms, 36 k-points) to 58 s (15 atoms, 36 k-points, light settings) on 4 vCPUs (Intel Xeon), summing to 3.2 min.", "r²SCAN single point, 5 runs (spin-polarised): from 8 s (30 atoms, 18 k-points, light settings) to 1.9 min (30 atoms, 144 k-points) on 16 vCPUs, summing to 3.4 min.", "r²SCAN relaxation (15 atoms, 36 k-points, spin-polarised, 8 steps): 21 s on 16 vCPUs (AMD EPYC).", "r²SCAN single point with band energies, 2 runs (15 atoms, 288 k-points, spin-polarised): 39 s (bands at 39 k-points) and 43 s (bands at 16 k-points) on 16 vCPUs (Intel Xeon).", "r²SCAN single point with band energies (15 atoms, 36 k-points, bands at 13 k-points, spin-polarised): 56 s on 4 vCPUs (Intel Xeon).", "r²SCAN+SOC single point with band energies (15 atoms, 36 k-points, bands at 13 k-points): 50 s on 16 vCPUs (Intel Xeon).", "Together these used 1.9 vCPU-hours."]}}